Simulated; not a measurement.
{"formula": "YbYCl6", "space_group": "C2", "property": "magnetic ordering temperature, exchange couplings and magnons", "method": {"name": "r²SCAN+rVV10 fit to collinear orders' energies, with a classical Monte Carlo", "program": "The DFT code and UppASD 6.0.2", "known_error": "Our tests had too few crystals with such spins to give its error."}, "notes": ["These values belong to the calculated collinear order, which may well not be the real one, and another order would have others.", "The couplings are from the energies of collinear orders, with the relaxed crystal held. 16 runs were made, in cells of up to 32 atoms. The k-meshes have 24 to 48 points.", "The Curie–Weiss temperature is much rougher than an ordering temperature, and can have the wrong sign where couplings compete.", "With the same couplings, quantum spins S would have mean-field and Curie–Weiss temperatures (S + 1)/S times as large as these classical ones.", "The remaining notes are on the crystal's structure and ground state.", "r²SCAN binds trivalent Yb too weakly, by about 0.6 eV for each Yb atom beyond its usual error, and divalent YbCl₂ by 0.4, in our tests against measurement. It also puts Yb's filled 4f levels too high, which narrows the gap of a compound of divalent Yb or closes it.", "Beside the open 4f shell of trivalent Ce, Eu or Yb, the gap in r²SCAN+rVV10 usually opens at the 4f levels, and was 4 to 8 times too narrow in our tests on five oxides.", "With spin–orbit coupling a gap in r²SCAN+rVV10 is usually too narrow, so it needn't be nearer the real one than the gap without.", "r²SCAN+rVV10 can choose the wrong magnetic order, or give one to a crystal that really has none."], "caution": "Some of these results are doubtful; see the notes after them.", "values": {"neel_temperature_K": null}, "structure": {"cell": {"a": 6.79, "b": 11.722, "c": 6.275, "beta": 110.99}, "sites": [["Yb", "2a", 0, 0, 0], ["Y", "2a", 0, 0.3326, 0], ["Cl", "4c", 0.2235, 0.1641, 0.2505], ["Cl", "4c", 0.2398, 0.991, 0.7572], ["Cl", "4c", 0.2458, 0.344, 0.7558]], "relaxed_in": "r²SCAN+rVV10", "starting_structure": "a guess, made by putting other elements into another crystal's structure, and relaxing or resizing it with learned potentials"}, "ground_state": {"method": "r²SCAN+rVV10", "program": "dft", "energy_above_hull_meV_per_atom": 15, "magnetic_order": "antiferromagnetic", "kind_of_order_is_decided_in_this_method": false}, "notes_on_the_results": {"notes": ["Because of the f moments of Yb, none of the figures below is given as a value.", "They are fitted to E = −Σ J e·e over pairs of unit vectors, so a positive J favours parallel spins. There are 5 couplings, out to 8.4 Å, which take in those of longer bonds. The fit misses the energies by 0.00 meV per spin, where those energies span 0.36 meV per spin. The spins are Yb 1.0 μB, by the orders' net moments. Spin–orbit coupling is left out, and the functional describes the f moments of Yb badly, so what follows may be far from the truth.", "The chief couplings in meV, each with the first atom's number of such neighbours and how their spins lie: Yb–Yb −0.06 (2 at 6.27 Å, opposed), +0.01 (4 at 6.77 Å, parallel), +0.01 (2 at 6.79 Å, parallel), −0.07 (2 at 7.41 Å, opposed), −0.02 (4 at 8.37 Å, opposed).", "All of one atom's couplings add up to: Yb +0.41 meV. In such a sum each counts as positive where it favours this order. In the model, parallel spins lie 0.36 meV per spin above this order, with the structure held.", "In the model this order is stable against every small turn, so no spiral, canting or other order lies lower.", "In a classical Monte Carlo (UppASD) it orders at 1.2 K, against 1.6 K in mean field. The Curie–Weiss temperature is −1.2 K for these classical spins.", "Magnons, by UppASD's linear spin-wave theory without anisotropy: their band is 0.86 meV wide, and long waves travel at 0.65 km/s in the fastest direction and 0.36 in the slowest.", "The remaining notes are on the crystal's structure and ground state.", "The magnetic order is undecided, since the lowest states are too close to rank with confidence.", "The gap depends on the order: in r²SCAN+rVV10 and on the same k-points, another state, with a net moment of 1.0 μB per formula unit, has a gap that is 0.10 eV narrower."]}, "run_times": {"this_property": ["r²SCAN+rVV10 single point, 16 runs (spin-polarised): from 17 s to 98 s (both of those: 32 atoms, 24 k-points) on 16 vCPUs, summing to 11 min.", "UppASD, classical Heisenberg Monte Carlo temperature scan with the model's ground state and spin waves (2 spins and 14 couplings per cell, supercells of some thousands of spins): 15 s on 16 vCPUs (Intel Xeon).", "Together these used 3.1 vCPU-hours."]}}